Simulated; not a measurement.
{"property": "XPS core-level shifts at a defect", "host": "monoclinic HfO₂", "formula": "HfO2", "space_group": "P2_1/c", "defect": "Sn on a site of Hf next to an interstitial N", "symbol": "Sn_Hf–N_i(-1)", "charge": -1, "series": ["Core-level shifts of Sn in monoclinic HfO₂", "Core-level shifts of N in monoclinic HfO₂", "Core-level shifts of the host's atoms around a guest on a site of Hf next to an interstitial N in monoclinic HfO₂"], "method": "Every value is calculated by DFT, and not measured, in the plane-wave PAW program VASP 6.6.1. The cell has 144 sites, on a lattice from r²SCAN in our DFT code, with one mean-value k-point, a cutoff of 410 eV and the PAW files Hf_sv_GW, N, O and Sn_d. The start is the lowest state of this charge in an earlier search of many sites, shapes and spins, in r²SCAN and HSE06. Its relaxation is in the meta-GGA r²SCAN, as a closed shell. That state's bonds, charges and core levels are used to choose at most three atoms, within 5.5 Å of the defect. On that structure, r²SCAN, the screened hybrid HSE06 and the GGA PBEsol give each one's binding energy as the difference of two total energies (ΔSCF), without and with a whole core hole. Its electron leaves the cell, the valence electrons relax, and the atoms and the other core electrons are held. The hole has no spin, and there is no spin–orbit coupling. Such an energy holds a constant of the PAW file, so only its shift is given, from a reference in the same supercell. Our own code aligns each cell with the perfect one by its far atoms' core levels, and takes out the potential of a charged defect's images, as Kumagai and Oba's point charges (Phys. Rev. B 89, 195205) in the crystal's calculated static permittivity. Bader charges are from critic2, with the smooth valence density summed in the whole density's basins, so they can differ from all-electron ones. The warm-ups start from neutral atoms' density, which in a charged cell draws a harmless warning from VASP's mixer (BRMIX).", "definitions": "A positive shift is to a higher binding energy. It's that between two peaks of one sample, with one Fermi level, in the limit of few defects. A defect that moves the Fermi level also moves all the peaks together, which isn't counted. A charged defect's own potential is counted, with no screening by free carriers or by a nearby defect of the other sign. The initial-state part is from the Kohn–Sham core level in the ground state, and the screening part is the rest, which is negative where the electrons screen the hole better than at the reference. The final state is the one that an SCF with a closed shell reached, and there are no satellites, widths or intensities. Few atoms lie beside a dilute defect, so a shift doesn't show that its peak could be seen. A small v is a vacancy.", "lab_check": "This method missed its lab check, whose mark was a mean miss of 25%. On 36 shifts of a host's atom with one or two known bonds changed, r²SCAN's mean miss was 0.63 eV, or 56% of the measured shifts' mean size (59% in HSE06 and 52% in PBEsol). Of the 34 that were measured at 0.3 eV or more, it gave 33 the right sign and 1 almost no shift, but it gave the smaller shift of Si–H in silicon the wrong sign. All are lines of O, C, Si, Ge or As, so no metal's line was checked, and none was measured at a lone defect in a bulk crystal. They are of the same bond at a surface, at an interface or in a film, where its strain, screening and charge differ. Our shift was too large in 13 of the 14 where our defect was charged (mostly O–H), and too small in 15 of the 22 where it was neutral. On 6 shifts between two forms of a guest, mostly in heavily doped or implanted samples, r²SCAN's mean miss was 2.55 eV (89%), with every sign right. Most of that miss is from two shifts in SiO₂ between forms of opposite charge, which it made about 2.5 times too large.", "known_error": "In our tests in r²SCAN, a cell about twice as large moved 35 shifts at 16 charged defects by a mean 0.02 eV (1.5% of their mean size) and at most 0.08, and 12 shifts at 6 neutral ones by a mean 0.04 eV (6%) and at most 0.15, at a deep defect in silicon. A cutoff of 600 eV with harder PAW files for the light elements moved 20 shifts by a mean 0.01 eV (0.7%). Like atoms' core levels in the perfect cells differ by up to 0.04 eV, and mostly by under 0.01, so a shift of under 0.1 eV means little. Searching 61 defects again, with three times the random moves, found a lower state at 7 of their 183 stable charges (4%).", "lines": [{"line": "Sn 3d", "atom": "Sn2", "which": "the defect's own Sn", "neighbours_in_r²SCAN": "1 N at 2.06 Å and 6 O at 2.07 to 2.29 Å", "Bader_charge_in_r²SCAN_e": 2.48, "against": "the line of Sn_Hf(0) in the same crystal", "shift_eV": {"r²SCAN": -0.39, "HSE06": -0.39, "PBEsol": -0.39}, "agreement_between_methods": "The three methods agree on the sign. They span 0.00 eV, or 0% of their mean size.", "parts_in_r²SCAN_eV": {"initial_state": -0.26, "screening": -0.13}, "alignment_and_images_included_in_r²SCAN_eV": -0.12, "reference_sites_in_r²SCAN": [{"neighbours": "7 O at 2.04 to 2.39 Å", "Bader_charge_e": 2.56}]}, {"line": "N 1s", "atom": "N3", "which": "the defect's own N", "neighbours_in_r²SCAN": "1 O at 1.45 Å, 1 Sn at 2.06 Å and 2 Hf at 2.12 to 2.22 Å", "Bader_charge_in_r²SCAN_e": -0.89, "against": "the line of N_O(-1) in the same crystal", "shift_eV": {"r²SCAN": 2.32, "HSE06": 2.34, "PBEsol": 2.26}, "agreement_between_methods": "The three methods agree on the sign. They span 0.08 eV, or 3% of their mean size.", "parts_in_r²SCAN_eV": {"initial_state": 2.13, "screening": 0.19}, "alignment_and_images_included_in_r²SCAN_eV": 0.07, "reference_sites_in_r²SCAN": [{"neighbours": "4 Hf at 2.10 to 2.17 Å and 4 O at 2.57 to 2.70 Å", "Bader_charge_e": -1.7}]}, {"line": "O 1s", "atom": "O8", "which": "the O whose bonds the defect changes most, or one of several such, which is on or near a site of its own, 2.2 Å from the nearest part of the defect", "neighbours_in_r²SCAN": "2 Hf at 2.01 to 2.06 Å and 1 Sn at 2.19 Å", "Bader_charge_in_r²SCAN_e": -1.3, "against": "the line of O on the same kind of site in the perfect crystal", "shift_eV": {"r²SCAN": -0.39, "HSE06": -0.41, "PBEsol": -0.39}, "shift_from_the_mean_line_of_all_its_sites_eV": {"r²SCAN": -0.63, "HSE06": -0.67, "PBEsol": -0.63}, "agreement_between_methods": "The three methods agree on the sign. They span 0.02 eV, or 5% of their mean size.", "parts_in_r²SCAN_eV": {"initial_state": -0.3, "screening": -0.09}, "alignment_and_images_included_in_r²SCAN_eV": -0.1, "reference_sites_in_r²SCAN": [{"share": 0.5, "neighbours": "4 Hf at 2.14 to 2.25 Å", "Bader_charge_e": -1.35, "shift_from_the_mean_eV": 0.24}, {"is_this_atom's": true, "share": 0.5, "neighbours": "3 Hf at 2.04 to 2.14 Å", "Bader_charge_e": -1.29, "shift_from_the_mean_eV": -0.24}]}], "structure_in_r²SCAN": {"shape": "One O lies between the sites, with 1 N at 1.45 Å, 3 Hf at 2.11 to 2.41 Å and 6 O at 2.32 to 2.68 Å. One Sn lies on a 7-fold site of Hf, with 1 N at 2.06 Å and 6 O at 2.07 to 2.29 Å. One N lies on a 3-fold site of O, with 1 O at 1.45 Å, 1 Sn at 2.06 Å and 2 Hf at 2.12 to 2.22 Å. The site of O that holds N is of kind 2 of 2, which has 3 Hf at 2.04 to 2.14 Å in the perfect crystal.", "largest_force_eV_per_Å": 0.02, "triplet_above_the_closed_shell_at_this_structure_and_k_point_eV": 3.68, "nearest_and_most_shifted_atoms": {"columns": "atom, x, y and z (Å from the defect's middle), Bader charge (e), and initial-state shift (eV; Hf 4f, N 1s, O 1s and Sn 3d) from its own site in the perfect crystal, or for one of the defect's own atoms from its reference", "rows": ["O1 1.254 0.012 -0.523 -0.87 +0.63", "Sn2 -1.501 0.524 0.152 +2.48 -0.26", "N3 0.247 -0.536 0.371 -0.89 +2.13", "O4 -0.392 2.132 -0.540 -1.28 -0.17", "O5 -3.046 1.614 1.088 -1.34 -0.01", "Hf6 1.480 -2.085 -0.394 +2.58 -0.45", "O7 -2.144 -0.945 -1.306 -1.34 -0.10", "O8 -0.743 1.161 2.109 -1.30 -0.30", "Hf9 1.001 0.091 2.362 +2.61 -0.30", "O10 -2.546 -1.051 1.323 -1.34 -0.04", "O11 -2.646 1.569 -1.536 -1.34 -0.22", "O12 2.569 1.620 -1.551 -1.32 -0.33", "O13 3.189 -1.033 -1.364 -1.33 -0.51", "Hf14 1.829 0.059 -2.839 +2.65 -0.08", "Hf15 3.536 0.482 0.107 +2.65 -0.18", "O16 2.059 1.687 1.168 -1.34 -0.26", "O17 4.817 1.999 -0.586 -1.30 -0.34", "Hf18 4.096 -2.522 -2.527 +2.65 -0.33", "Hf19 4.094 2.665 -2.500 +2.64 -0.31"]}, "references": {"N_O(-1)": "One N lies on a 4-fold site of O, with 4 Hf at 2.10 to 2.17 Å and 4 O at 2.57 to 2.70 Å. The site of O that holds N is of kind 1 of 2, which has 4 Hf at 2.14 to 2.25 Å in the perfect crystal.", "Sn_Hf(0)": "One Sn lies on a 7-fold site of Hf, with 7 O at 2.04 to 2.39 Å."}, "primitive_cell_Å": ["5.1136 0.0000 -0.0068", "0.0000 5.1816 0.0000", "-0.8647 0.0000 5.2237"], "supercell_matrix": [[-1, 2, -1], [1, 2, 1], [2, -1, -1]], "nearest_image_Å": 12.4}, "run_times": ["r²SCAN relaxation in VASP, with core levels and a triplet's single point, 3 runs (144 to 145 atoms): 472 to 1,025 s each on 16 vCPUs (AMD EPYC).", "r²SCAN relaxation of the perfect cell in VASP, with core levels and Bader charges (144 atoms): 341 s on 16 vCPUs (AMD EPYC).", "r²SCAN single point in VASP, and its Bader charges in critic2, 4 runs (144 to 145 atoms): 242 to 274 s each on 16 vCPUs (AMD EPYC, Intel Xeon).", "r²SCAN single points without a core hole and with each, in VASP, from a semilocal warm-up, 4 runs (144 to 145 atoms): 404 to 891 s each on 16 vCPUs (AMD EPYC).", "HSE06 single point without a core hole, in VASP, from a semilocal warm-up, 4 runs (144 to 145 atoms): 1,096 to 1,899 s each on 16 vCPUs (AMD EPYC, Intel Xeon).", "HSE06 single point with a core hole, in VASP, from a semilocal warm-up, 7 runs (144 to 145 atoms): 1,254 to 2,230 s each on 16 vCPUs (AMD EPYC, Intel Xeon).", "PBEsol single points without a core hole and with each, in VASP, from a semilocal warm-up, 4 runs (144 to 145 atoms): 199 to 549 s each on 16 vCPUs (AMD EPYC).", "PBEsol single point without a core hole, in VASP, from a semilocal warm-up (144 atoms): 222 s on 16 vCPUs (AMD EPYC)."]}